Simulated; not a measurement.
{"formula": "Co2N", "space_group": "Cmmm", "property": "plasma frequency and Fermi velocity", "method": {"name": "r²SCAN", "program": "The DFT code and BoltzTraP2 26.3.1", "known_error": "In our tests on 28 metals, its plasma frequencies missed the measured ones by 13% in the median and were mostly too high, most of all in the magnets Fe and FeSn, at 1.7 and 2.6 times the measured."}, "notes": ["BoltzTraP2 interpolated the bands from 1472 irreducible k-points. The sums over the Fermi surface are at 300 K, without spin–orbit coupling. The plasma frequency is Drude's, unscreened. All electrons are taken to have one mean free path λ, which isn't calculated. Correlations that make electrons heavier are left out.", "These are the figures of the magnetic order that is given, and can change much with that order.", "The remaining notes are on the crystal's structure and ground state.", "A real form can lie above another if it is made at high pressure or temperature. DFT can also misrank two forms, as r²SCAN puts rutile above anatase, and hcp Co above bcc.", "r²SCAN can give a metal moments that are too large, or that the real one lacks, and can choose the wrong order.", "r²SCAN puts the magnetic metals Cr, Fe and Co too low in energy beside many of their compounds, so this crystal's energy above the hull may be too high."], "caution": "Some of these results are doubtful; see the notes after them.", "structure": {"cell": {"a": 6.13, "b": 6.546, "c": 2.795}, "sites": [["Co", "4g", 0.2942, 0, 0], ["Co", "4j", 0, 0.2135, 0.5], ["N", "2a", 0, 0, 0], ["N", "2c", 0.5, 0, 0.5]], "relaxed_in": "r²SCAN", "starting_structure": "a calculated one from the Open Quantum Materials Database"}, "values": {"plasma_frequency_eV": 0.93, "rms_fermi_velocity_1e5_m_per_s": 1.17, "resistivity_times_mean_free_path_1e-16_ohm_m2": 75.2, "lowest_plasma_frequency_eV": 0.8, "highest_plasma_frequency_eV": 1.03, "resistivity_times_mean_free_path_along_best_axis_1e-16_ohm_m2": 65.0, "resistivity_times_mean_free_path_along_worst_axis_1e-16_ohm_m2": 89.8}, "ground_state": {"method": "r²SCAN", "program": "dft", "energy_above_hull_meV_per_atom": 204, "magnetic_order": "antiferromagnetic"}, "notes_on_the_results": {"notes": ["The plasma frequency is 1.03 eV along a, 0.94 along b and 0.80 along c, with a root mean square of 0.93. On their own k-mesh, these sums have 0.23 states per eV and atom at the Fermi level.", "The resistivity times λ is 65.0 × 10⁻¹⁶ Ω m² along b, 74.8 along a and 89.8 along c, with a harmonic mean of 75.2.", "In this method it has few carriers, whose number rests on a slight overlap of the bands, so these figures are only rough.", "The remaining notes are on the crystal's structure and ground state.", "The crystal's relaxation began in space group P4_2/mnm with 6 atoms in the primitive cell, and didn't keep that symmetry.", "Another structure of this formula, a measured one (COD 1528414) in space group Pnnm, lies 7 meV per atom below the crystal."]}, "run_times": {"this_property": ["r²SCAN single point with band energies, 6 runs (6 atoms, 1,536 k-points, spin-polarised): from 19 s (bands at 226 k-points) to 27 s (bands at 576 k-points) on 16 vCPUs (AMD EPYC), summing to 2.3 min.", "BoltzTraP2, band interpolation and Boltzmann transport, 3 runs (6 atoms, 8 bands): from 5 s (226 irreducible k-points) to 12 s (1,472 irreducible k-points) on 4 vCPUs (AMD EPYC), summing to 23 s.", "Together these used 38 vCPU-minutes."]}}